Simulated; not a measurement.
{"formula": "Cu12Sb4S13", "space_group": "I-43m", "property": "the elastic constants, and the bulk, shear and Young's moduli", "method": {"name": "small strains, starting from the crystal as relaxed in OFR2", "program": "VASP 6.6.1", "run_in": "OFR2", "as_run": ["VASP strained the relaxed crystal, in OFR2."], "in_general": "The cell is strained slightly along each independent direction, its atoms are relaxed, and the elastic constants are read from the stresses, in the ground state's own method and magnetic order. The moduli are Hill's means for a dense polycrystal at 0 K. They say how a perfect crystal gives at first, and nothing of when it yields or breaks. Our DFT code, VASP or ABINIT gives the forces and stresses, and our own scripts fit the constants to them. Outside our DFT code they also relax the atoms, and they correct VASP's stress for its cutoff."}, "notes": ["VASP strained the relaxed crystal, in OFR2."], "caution": "Some of these results are doubtful; see the notes after them.", "values": {"bulk_modulus_in_GPa": null, "shear_modulus_in_GPa": null, "Young's_modulus_in_GPa": null}, "structure": {"cell": {"a": 10.228}, "sites": [["Cu", "12d", 0.25, 0.5, 0], ["Cu", "12e", 0.2217, 0, 0], ["Sb", "8c", 0.2261, 0.2261, 0.2261], ["S", "2a", 0, 0, 0], ["S", "24g", 0.1163, 0.1163, 0.6347]], "relaxed_in": "OFR2", "starting_structure": "a measured one from the Crystallography Open Database"}, "notes_on_the_results": {"notes": ["Stiffness: a strain of about 2% moves atoms by up to 0.51 Å, too far for the stresses to be taken as linear in it, so there are no reliable elastic constants. The crystal is very soft along that motion, or unstable. Atoms of the site Cu2 move furthest, one of them roughly along [10−1], under the strain ε₃ = −2%, ε₆ = +3%.", "A linear fit to the stresses all the same gives, in GPa, C₁₁ = 87.4, C₁₂ = 57.2, C₄₄ = 11.4 (atoms relaxed under strains of about 2%). Hill's mean of those gives a bulk modulus of 67.3 GPa and a shear modulus of 12.7 GPa. These numbers may be far off, and don't count as results."]}, "run_times": {"this_calculation": ["The learned potential PET-OMat, finite-difference Hessian to precondition DFT's relaxation, 2 runs (29 atoms): 15 s each on 4 vCPUs (AMD EPYC).", "VASP, OFR2 relaxation in a fixed cell for the elastic constants, 2 runs (29 atoms, 7×7×7 k-mesh): 2.8 h (9 steps) and 3.4 h (12 steps) on 32 vCPUs (AMD EPYC).", "Together these used 199 vCPU-hours."]}}